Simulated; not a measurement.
{"formula": "NiPdAuIn", "space_group": "F-43m", "property": "relaxed structure and formation energy", "method": {"name": "r²SCAN", "program": "dft", "known_error": "On alloys and other crystals with few anions or none in our tests, it missed measured formation enthalpies by 0.05 eV per atom and volumes by 1.5% on average. Its competing phases and elements may have used any of our builds. Put on one zero, their energies agreed within 0.13 meV per atom in nine of ten, but about one magnetic run in fifty ended in another state."}, "notes": ["A learned potential took the relaxation's first steps, and DFT finished it. No distortion of lower symmetry was looked for, except any that an order of spins or orbitals brings, so the crystal may be unstable against one.", "The values with spin–orbit coupling rest on a further run, with no atom moved. All the others leave it out.", "The hull is built from a list of measured and predicted phases of these elements, in the same method. Most of those were relaxed by a learned potential and then loosely by DFT, which in a few left the potential's cell as it was.", "In our tests the cohesive energies of 22 transition metals missed by 0.4 eV per atom on average, and a compound carries its elements' errors in proportion.", "The states at the Fermi level are averaged over about 0.1 eV.", "Our list of phases has no other structure of this formula, so none was compared."], "values": {"formation_energy_eV_per_atom": -0.219, "energy_above_hull_meV_per_atom": 90, "cohesive_energy_eV_per_atom": 3.86, "band_gap_eV": 0.0, "states_at_fermi_level_per_eV_per_atom": 0.47, "unenhanced_sommerfeld_coefficient_mJ_per_K2_per_mol_of_atoms": 1.1, "density_g_per_cm3": 12.67, "volume_Å3_per_atom": 15.63, "magnetic_order": "none", "formation_energy_with_spin_orbit_eV_per_atom": -0.226, "band_gap_with_spin_orbit_eV": 0.0, "states_at_fermi_level_with_spin_orbit_per_eV_per_atom": 0.47, "dimensions_of_bonding": 3, "is_polar": false, "nearest_neighbours_Å": {"Ni–Au": 2.73, "Ni–In": 2.73, "Pd–Au": 2.73}, "neighbours": {"Ni": "4 Au at 2.73 Å, 4 In at 2.73 Å and 6 Pd at 3.15 Å", "Pd": "4 Au at 2.73 Å, 4 In at 2.73 Å and 6 Ni at 3.15 Å", "Au": "4 Ni at 2.73 Å, 4 Pd at 2.73 Å and 6 In at 3.15 Å", "In": "4 Ni at 2.73 Å, 4 Pd at 2.73 Å and 6 Au at 3.15 Å"}, "lowest_mixture_of_other_formulas": [{"formula": "Pd2AuIn", "space_group": "P4/mmm", "share_of_atoms": 0.5, "formation_energy_eV_per_atom": -0.478, "structure_is_from": "OQMD"}, {"formula": "AuIn", "space_group": "Cmcm", "share_of_atoms": 0.25, "formation_energy_eV_per_atom": -0.28, "structure_is_from": "our own calculations"}, {"formula": "Ni", "share_of_atoms": 0.25}], "energy_above_that_mixture_meV_per_atom": 90}, "structure": {"cell": {"a": 6.3}, "sites": [["Ni", "4a", 0, 0, 0], ["Pd", "4b", 0.5, 0.5, 0.5], ["Au", "4c", 0.25, 0.25, 0.25], ["In", "4d", 0.75, 0.75, 0.75]], "relaxed_in": "r²SCAN", "before_relaxation": {"source": "a calculated one from the Open Quantum Materials Database", "space_group": "F-43m", "cell": {"a": 6.371}, "sites": [["Ni", "4a", 0, 0, 0], ["Pd", "4b", 0.5, 0.5, 0.5], ["Au", "4c", 0.25, 0.25, 0.25], ["In", "4d", 0.75, 0.75, 0.75]]}}, "notes_on_the_results": {"notes": ["The formation energy is relative to ferromagnetic fcc Ni, fcc Pd (ferromagnetic in r²SCAN, unlike the real metal; the moments lower that metal by about 10 meV per Pd atom), fcc Au and tetragonal In.", "No lower state came from starting with parallel or opposed spins."]}, "run_times": {"relaxation_and_ground_state": ["The learned potential PET-OMat, first guess at the structure, which DFT may not use (4 atoms): 10 s on 4 vCPUs (AMD EPYC).", "r²SCAN single point, 7 runs: from 5 s (4 atoms, 8×8×8 k-mesh, light settings) to 25 s (8 atoms, 256 k-points, spin-polarised, light settings) on 4 vCPUs (Intel Xeon), summing to 87 s.", "r²SCAN relaxation, 2 runs (4 atoms): 9 s (9×9×9 k-mesh, 5 steps) and 24 s (15×15×15 k-mesh, 4 steps) on 4 vCPUs (Intel Xeon).", "r²SCAN single point with band energies (4 atoms, 9×9×9 k-mesh, bands at 132 k-points): 14 s on 4 vCPUs (Intel Xeon).", "r²SCAN single point with density of states (4 atoms, 13×13×13 k-mesh): 14 s on 4 vCPUs (Intel Xeon).", "r²SCAN+SOC single point with density of states (4 atoms, 13×13×13 k-mesh): 8 s on 16 vCPUs (AMD EPYC).", "Together these used 13 vCPU-minutes."]}}